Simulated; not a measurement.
{"formula": "YScO3", "space_group": "Ibca", "property": "Raman spectrum", "method": {"name": "harmonic modes at Γ, from force constants, Born charges and Raman tensors by perturbation theory in r²SCAN, with Placzek's formula for a powder's areas at 532 nm and 300 K, off resonance", "program": "The DFT code, with our own scripts for the modes, their symmetries and their areas", "known_error": "In our tests on 40 insulators, half of 110 measured Raman lines were met within 1.4%, and nine in ten within 7%; the line of largest area was the one that is measured strongest in 8 of 10 crystals (whose spectra we took from memory), and no efficiency was set against a measured one."}, "notes": ["Strongest means of largest area. Widths aren't calculated, and a narrow line may stand taller.", "Only a few kinds of bond are examined in naming a mode's motion, so it may also stretch others.", "The remaining notes are on the crystal's structure and ground state.", "The gap in r²SCAN is typically 20 to 30% too narrow, by our tests."], "caution": "Some of these results are doubtful; see the notes after them.", "values": {"lines_allowed_by_symmetry": 54, "strongest_line_cm-1": 406, "strongest_line_percent_of_area": 15, "strongest_line_efficiency_1e-9_per_cm_per_sr": 51, "total_efficiency_1e-9_per_cm_per_sr": 340, "lines": [{"frequency_cm-1": 126, "symmetry": "B3g", "area_percent_of_strongest": 9, "kinetic_energy_and_motion": "Y 91%"}, {"frequency_cm-1": 127, "symmetry": "B2g", "area_percent_of_strongest": 4, "kinetic_energy_and_motion": "Y 86%"}, {"frequency_cm-1": 146, "symmetry": "B1g", "area_percent_of_strongest": "<1", "kinetic_energy_and_motion": "Y 73%, Sc 20%"}, {"frequency_cm-1": 148, "symmetry": "B3g", "area_percent_of_strongest": "<1", "kinetic_energy_and_motion": "Y 69%, Sc 22%"}, {"frequency_cm-1": 157, "symmetry": "B2g", "area_percent_of_strongest": 2, "kinetic_energy_and_motion": "Y 72%, Sc 18%"}, {"frequency_cm-1": 159, "symmetry": "B1g", "area_percent_of_strongest": 5, "kinetic_energy_and_motion": "Y 65%, Sc 22%"}, {"frequency_cm-1": 167, "symmetry": "Ag", "area_percent_of_strongest": 12, "kinetic_energy_and_motion": "Y 81%"}, {"frequency_cm-1": 175, "symmetry": "B1g", "area_percent_of_strongest": "<1", "kinetic_energy_and_motion": "Y 84%"}, {"frequency_cm-1": 185, "symmetry": "B3g", "area_percent_of_strongest": "<1", "kinetic_energy_and_motion": "Y 85%"}, {"frequency_cm-1": 195, "symmetry": "Ag", "area_percent_of_strongest": 2, "kinetic_energy_and_motion": "Y 85%"}, {"frequency_cm-1": 234, "symmetry": "B2g", "area_percent_of_strongest": "<1", "kinetic_energy_and_motion": "Sc 67%, O 19%"}, {"frequency_cm-1": 236, "symmetry": "Ag", "area_percent_of_strongest": 8, "kinetic_energy_and_motion": "Sc 62%, O 31%"}, {"frequency_cm-1": 246, "symmetry": "B2g", "area_percent_of_strongest": 5, "kinetic_energy_and_motion": "Y 71%, O 26%"}, {"frequency_cm-1": 250, "symmetry": "B3g", "area_percent_of_strongest": 3, "kinetic_energy_and_motion": "Y 70%, O 30%"}, {"frequency_cm-1": 263, "symmetry": "B1g", "area_percent_of_strongest": 13, "kinetic_energy_and_motion": "Sc 49%, O 31%, Y 20%"}, {"frequency_cm-1": 275, "symmetry": "B3g", "area_percent_of_strongest": 2, "kinetic_energy_and_motion": "Sc 49%, Y 27%, O 25%"}, {"frequency_cm-1": 285, "symmetry": "B3g", "area_percent_of_strongest": 34, "kinetic_energy_and_motion": "O 77%, Y 17%; stretches Sc–O"}, {"frequency_cm-1": 285, "symmetry": "B1g", "area_percent_of_strongest": "<1", "kinetic_energy_and_motion": "O 59%, Sc 27%; stretches Sc–O"}, {"frequency_cm-1": 294, "symmetry": "B2g", "area_percent_of_strongest": "<1", "kinetic_energy_and_motion": "Sc 64%, Y 22%"}, {"frequency_cm-1": 296, "symmetry": "Ag", "area_percent_of_strongest": 8, "kinetic_energy_and_motion": "O 94%; stretches Sc–O"}, {"frequency_cm-1": 301, "symmetry": "B1g", "area_percent_of_strongest": 2, "kinetic_energy_and_motion": "O 62%, Sc 35%; stretches Sc–O"}, {"frequency_cm-1": 317, "symmetry": "B2g", "area_percent_of_strongest": 72, "kinetic_energy_and_motion": "O 80%, Sc 17%; stretches Sc–O"}, {"frequency_cm-1": 321, "symmetry": "Ag", "area_percent_of_strongest": "<1", "kinetic_energy_and_motion": "O 86%; stretches Sc–O and Y–O"}, {"frequency_cm-1": 333, "symmetry": "B2g", "area_percent_of_strongest": 3, "kinetic_energy_and_motion": "O 91%; stretches Sc–O"}, {"frequency_cm-1": 339, "symmetry": "B1g", "area_percent_of_strongest": 2, "kinetic_energy_and_motion": "O 78%, Y 17%"}, {"frequency_cm-1": 339, "symmetry": "B3g", "area_percent_of_strongest": "<1", "kinetic_energy_and_motion": "O 91%; stretches Y–O"}, {"frequency_cm-1": 356, "symmetry": "B2g", "area_percent_of_strongest": "<1", "kinetic_energy_and_motion": "O 96%; stretches Y–O"}, {"frequency_cm-1": 356, "symmetry": "B1g", "area_percent_of_strongest": 47, "kinetic_energy_and_motion": "O 92%; stretches Y–O"}, {"frequency_cm-1": 369, "symmetry": "B3g", "area_percent_of_strongest": 28, "kinetic_energy_and_motion": "O 95%; stretches Y–O and Sc–O"}, {"frequency_cm-1": 371, "symmetry": "Ag", "area_percent_of_strongest": 18, "kinetic_energy_and_motion": "O 83%, Sc 17%; stretches Sc–O"}, {"frequency_cm-1": 377, "symmetry": "B1g", "area_percent_of_strongest": 98, "kinetic_energy_and_motion": "O 86%; stretches Y–O"}, {"frequency_cm-1": 383, "symmetry": "Ag", "area_percent_of_strongest": 5, "kinetic_energy_and_motion": "O 93%; stretches Y–O and Sc–O"}, {"frequency_cm-1": 389, "symmetry": "B3g", "area_percent_of_strongest": 39, "kinetic_energy_and_motion": "O 86%; stretches Y–O"}, {"frequency_cm-1": 406, "symmetry": "B2g", "area_percent_of_strongest": 100, "kinetic_energy_and_motion": "O 88%; stretches Y–O"}, {"frequency_cm-1": 409, "symmetry": "Ag", "area_percent_of_strongest": 14, "kinetic_energy_and_motion": "O 91%; stretches Y–O"}, {"frequency_cm-1": 410, "symmetry": "B1g", "area_percent_of_strongest": 10, "kinetic_energy_and_motion": "O 90%; stretches Sc–O"}, {"frequency_cm-1": 424, "symmetry": "B2g", "area_percent_of_strongest": "<1", "kinetic_energy_and_motion": "O 88%; stretches Y–O"}, {"frequency_cm-1": 432, "symmetry": "B3g", "area_percent_of_strongest": 20, "kinetic_energy_and_motion": "O 93%; stretches Y–O"}, {"frequency_cm-1": 445, "symmetry": "B3g", "area_percent_of_strongest": 36, "kinetic_energy_and_motion": "O 94%; stretches Sc–O and Y–O"}, {"frequency_cm-1": 448, "symmetry": "B2g", "area_percent_of_strongest": "<1", "kinetic_energy_and_motion": "O 95%; stretches Y–O and Sc–O"}, {"frequency_cm-1": 459, "symmetry": "Ag", "area_percent_of_strongest": 24, "kinetic_energy_and_motion": "O 96%; stretches Y–O"}, {"frequency_cm-1": 460, "symmetry": "B1g", "area_percent_of_strongest": 3, "kinetic_energy_and_motion": "O 92%; stretches Y–O"}, {"frequency_cm-1": 464, "symmetry": "B2g", "area_percent_of_strongest": 11, "kinetic_energy_and_motion": "O 97%; stretches Sc–O"}, {"frequency_cm-1": 492, "symmetry": "B1g", "area_percent_of_strongest": 9, "kinetic_energy_and_motion": "O 98%; stretches Y–O"}, {"frequency_cm-1": 507, "symmetry": "B3g", "area_percent_of_strongest": 6, "kinetic_energy_and_motion": "O 93%; stretches Y–O"}, {"frequency_cm-1": 535, "symmetry": "B2g", "area_percent_of_strongest": "<1", "kinetic_energy_and_motion": "O 90%; stretches Y–O and Sc–O"}, {"frequency_cm-1": 553, "symmetry": "B3g", "area_percent_of_strongest": 1, "kinetic_energy_and_motion": "O 95%; stretches Sc–O"}, {"frequency_cm-1": 557, "symmetry": "B1g", "area_percent_of_strongest": "<1", "kinetic_energy_and_motion": "O 89%; stretches Sc–O and Y–O"}, {"frequency_cm-1": 570, "symmetry": "Ag", "area_percent_of_strongest": "<1", "kinetic_energy_and_motion": "O 100%; stretches Sc–O"}, {"frequency_cm-1": 594, "symmetry": "Ag", "area_percent_of_strongest": "<1", "kinetic_energy_and_motion": "O 100%; stretches Y–O"}, {"frequency_cm-1": 615, "symmetry": "Ag", "area_percent_of_strongest": 2, "kinetic_energy_and_motion": "O 100%; stretches Y–O"}, {"frequency_cm-1": 621, "symmetry": "B3g", "area_percent_of_strongest": 1, "kinetic_energy_and_motion": "O 93%; stretches Sc–O and Y–O"}, {"frequency_cm-1": 628, "symmetry": "B1g", "area_percent_of_strongest": 6, "kinetic_energy_and_motion": "O 94%; stretches Y–O and Sc–O"}, {"frequency_cm-1": 639, "symmetry": "B2g", "area_percent_of_strongest": 5, "kinetic_energy_and_motion": "O 94%; stretches Y–O and Sc–O"}], "optical_modes_by_where_symmetry_allows_them": {"Raman": "12Ag + 14B1g + 14B2g + 14B3g", "infrared": "16B1u + 16B2u + 16B3u", "neither Raman nor infrared": "15Au"}, "mean_electronic_permittivity": 4.02}, "structure": {"cell": {"a": 10.187, "b": 10.213, "c": 10.293}, "sites": [["Y", "8d", 0.25, 0.0322, 0], ["Y", "8e", 0, 0.25, 0.0361], ["Sc", "8b", 0.25, 0.25, 0.25], ["Sc", "8c", 0.4626, 0, 0.25], ["O", "16f", 0.1098, 0.1505, 0.8744], ["O", "16f", 0.1163, 0.1082, 0.1616], ["O", "16f", 0.1577, 0.1224, 0.6182]], "relaxed_in": "r²SCAN", "starting_structure": "an ordered model of a disordered alloy, made by putting other elements into a structure from the Materials Project or the Crystallography Open Database and relaxing it with the learned potential PET-OMat"}, "ground_state": {"method": "r²SCAN", "program": "dft", "energy_above_hull_meV_per_atom": 38, "magnetic_order": "none"}, "notes_on_the_results": {"notes": ["The line at 377 cm⁻¹ is 98% as strong as the strongest, so a small error could make them change places.", "In the vibration at 406 cm⁻¹, with the largest move of an atom taken as 0.1 Å, the first-order changes of length include −0.09 to +0.09 Å for Sc–O (2.10 to 2.21 Å long, and changing most at 2.13) and −0.09 to +0.09 Å for Y–O (2.20 to 2.29 Å long, and changing most at 2.27).", "A separate calculation of its harmonic spectrum, by frozen waves, found no imaginary mode at its own wavevectors.", "The remaining notes are on the crystal's structure and ground state.", "Another structure of this formula, one from the Materials Project in space group Pnma, lies 23 meV per atom below the crystal."]}, "run_times": {"this_property": ["r²SCAN DFPT Γ-point phonons, permittivity and Born charges with their ground state (40 atoms, 3×3×3 k-mesh, further k-points of its own for the field's response): 7 s on one H100 GPU.", "r²SCAN DFPT Raman tensors and χ⁽²⁾ with their ground state (40 atoms, 2×2×2 k-mesh, 3×3×3 k-mesh for the density and further k-points of its own for the field's response): 2.7 min on 16 vCPUs (AMD EPYC).", "Together these used 43 vCPU-minutes and 7 s of an H100."]}}